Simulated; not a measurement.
{"formula": "MnRhVO6", "space_group": "P-31c", "property": "orbital make-up of the electronic states", "method": {"name": "r²SCAN+U (U = 1.7 eV on Mn and 1 eV on V), with Löwdin's projections of the states", "program": "our DFT code", "known_error": "In our tests on eleven compounds of Cr to Ni, VASP's U, which acts on other orbitals than our DFT code's, gave the d states 1 to 9 points more of the valence edge, in one made the lowest empty state another band's, and moved the d states' centre up by up to 0.4 eV and the anion's p down by up to 0.6 in the five where those were compared, while another choice of orbitals often changes a share by 10 to 60% of itself."}, "notes": ["Our DFT code projects the states on free atoms' orbitals, made orthogonal by Löwdin's method, and our own script averages over energy, so counts and shares are approximate.", "A shell's centre is the mean energy of the middle 80% of its filled states, over all its element's atoms, and its marks are the means around their 10% and 90% points. Its count includes its share of the bonds, so a formally empty shell has one too.", "What a shell has below the lowest energy that is counted, as in the 2s bands of N, O and F, is left out, so its count can be short.", "Energies are from the valence-band top, and states are counted down to −12 eV. A shell may have gaps between its marks, so its centre is a mean and needn't be a level. Weight in a distant band can pull a mark far out, and the centre too.", "The U lowers the filled states of the shell that it acts on and raises the empty ones, so these figures depend on its size.", "The shares of the highest filled and the lowest empty state are means over any states that are degenerate with them. Those within 0.3 eV can differ, since a flatter band nearby can outweigh that state.", "The rest of the states lies in shells that aren't named, such as most elements' outer s, or in no orbital, as between the atoms. Most metals' empty p shells aren't projected on, so their neighbours' counts and shares take in part of that weight.", "The remaining notes are on the crystal's structure and ground state.", "In our tests on oxides, the gap in r²SCAN with a U missed measured ones by 0.5 eV on average, and was about as often too wide as too narrow.", "r²SCAN+U can choose the wrong magnetic order, or give one to a crystal that really has none."], "values": {"filled_shells": {"Mn 3d": {"electrons_per_atom": 4.8, "centre_eV": -4.67, "lower_mark_eV": -6.7, "upper_mark_eV": -1.6}, "Rh 4d": {"electrons_per_atom": 7.1, "centre_eV": -3.11, "lower_mark_eV": -6.6, "upper_mark_eV": -0.3}, "V 3d": {"electrons_per_atom": 2.9, "centre_eV": -4.4, "lower_mark_eV": -6.7, "upper_mark_eV": -1.1}, "O 2p": {"electrons_per_atom": 4.8, "centre_eV": -3.97, "lower_mark_eV": -6.6, "upper_mark_eV": -1.1}}, "shares_within_0.3_eV_of_the_valence_band_top_percent": {"O 2p": 53, "Rh 4d": 37, "V 3d": 5, "Mn 3d": 4, "the rest": 1}, "shares_within_0.3_eV_of_the_conduction_band_bottom_percent": {"Mn 3d": 33, "V 3d": 25, "O 2p": 22, "Rh 4d": 13, "the rest": 7}, "shares_of_the_highest_filled_state_percent": {"O 2p": 59, "Rh 4d": 32, "Mn 3d": 5, "V 3d": 3, "the rest": 1}, "shares_of_the_lowest_empty_state_percent": {"Mn 3d": 39, "V 3d": 20, "O 2p": 20, "Rh 4d": 12, "the rest": 8}}, "structure": {"cell": {"a": 4.768, "c": 8.678}, "sites": [["Mn", "2b", 0, 0, 0], ["Rh", "2c", "1/3", "2/3", 0.25], ["V", "2d", "2/3", "1/3", 0.25], ["O", "12i", 0.0207, 0.3384, 0.6242]], "relaxed_in": "r²SCAN+U (U = 1.7 eV on Mn and 1 eV on V)", "starting_structure": "a calculated one from the Alexandria database"}, "ground_state": {"method": "r²SCAN+U", "program": "our DFT code", "energy_above_hull_meV_per_atom": 86, "magnetic_order": "antiferromagnetic"}, "run_times": {"this_property": ["Our DFT code, r²SCAN+U single point with density of states (36 atoms, 96 k-points, 588-point k-mesh for the density of states, spin-polarised): 8.8 min on 16 vCPUs (AMD EPYC)."]}}